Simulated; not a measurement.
{"formula": "Nb2Te3", "space_group": "C2/m", "property": "plasma frequency and Fermi velocity", "method": {"name": "r²SCAN+rVV10", "program": "The DFT code and BoltzTraP2 26.3.1", "known_error": "In our tests on 28 metals, its plasma frequencies missed the measured ones by 13% in the median and were mostly too high, most of all in the magnets Fe and FeSn, at 1.7 and 2.6 times the measured."}, "notes": ["BoltzTraP2 interpolated the bands from 1829 irreducible k-points. The sums over the Fermi surface are at 300 K, without spin–orbit coupling. The plasma frequency is Drude's, unscreened. All electrons are taken to have one mean free path λ, which isn't calculated. Correlations that make electrons heavier are left out."], "structure": {"cell": {"a": 15.147, "b": 3.696, "c": 10.548, "beta": 122.98}, "sites": [["Nb", "4i", 0.1683, 0, 0.3835], ["Nb", "4i", 0.2565, 0, 0.1268], ["Te", "4i", 0.0899, 0, 0.8246], ["Te", "4i", 0.3728, 0, 0.458], ["Te", "4i", 0.376, 0, 0.8478]], "relaxed_in": "r²SCAN+rVV10", "starting_structure": "a calculated one from the Materials Project"}, "values": {"plasma_frequency_eV": 1.69, "rms_fermi_velocity_1e5_m_per_s": 2.6, "resistivity_times_mean_free_path_1e-16_ohm_m2": 47.8, "lowest_plasma_frequency_eV": 1.3, "highest_plasma_frequency_eV": 2.04, "resistivity_times_mean_free_path_along_best_axis_1e-16_ohm_m2": 33.4, "resistivity_times_mean_free_path_along_worst_axis_1e-16_ohm_m2": 75.5}, "ground_state": {"method": "r²SCAN+rVV10", "program": "dft", "energy_above_hull_meV_per_atom": 19, "magnetic_order": "none"}, "notes_on_the_results": {"notes": ["The plasma frequency is 2.04 eV along b, 1.64 along c and 1.30 normal to the bc plane, with a root mean square of 1.69.", "The resistivity times λ is 33.4 × 10⁻¹⁶ Ω m² along b, 51.1 at 3° from c and 75.5 at 3° from the normal to the bc plane, with a harmonic mean of 47.8."]}, "run_times": {"this_property": ["r²SCAN+rVV10 single point with band energies, 8 runs (10 atoms, 225 k-points): from 14 s (bands at 95 k-points) to 78 s (bands at 320 k-points) on 16 vCPUs, summing to 5.0 min.", "BoltzTraP2, band interpolation and Boltzmann transport, 4 runs (10 atoms, 6 bands): from 2 s (95 irreducible k-points) to 15 s (1,829 irreducible k-points) on 4 vCPUs (AMD EPYC), summing to 24 s.", "Together these used 82 vCPU-minutes."]}}